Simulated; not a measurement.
{"formula": "SrTaS3", "space_group": "Pnma", "property": "plasma frequency and Fermi velocity", "method": {"name": "r²SCAN", "program": "The DFT code and BoltzTraP2 26.3.1", "known_error": "In our tests on 28 metals, its plasma frequencies missed the measured ones by 13% in the median and were mostly too high, most of all in the magnets Fe and FeSn, at 1.7 and 2.6 times the measured."}, "notes": ["BoltzTraP2 interpolated the bands from 360 irreducible k-points. The sums over the Fermi surface are at 300 K, without spin–orbit coupling. The plasma frequency is Drude's, unscreened. All electrons are taken to have one mean free path λ, which isn't calculated. Correlations that make electrons heavier are left out.", "These are the figures of the magnetic order that is given, and can change much with that order.", "The remaining notes are on the crystal's structure and ground state.", "r²SCAN can give a metal moments that are too large, or that the real one lacks, and can choose the wrong order."], "caution": "Some of these results are doubtful; see the notes after them.", "values": {"plasma_frequency_eV": 1.78, "rms_fermi_velocity_1e5_m_per_s": 3.88, "resistivity_times_mean_free_path_1e-16_ohm_m2": 65.9, "lowest_plasma_frequency_eV": 0.23, "highest_plasma_frequency_eV": 3.04, "resistivity_times_mean_free_path_along_best_axis_1e-16_ohm_m2": 23.1, "resistivity_times_mean_free_path_along_worst_axis_1e-16_ohm_m2": null}, "structure": {"cell": {"a": 8.369, "b": 3.661, "c": 13.865}, "sites": [["Sr", "4c", 0.0672, 0.25, 0.1724], ["Ta", "4c", 0.3457, 0.25, 0.9451], ["S", "4c", 0.2156, 0.25, 0.7905], ["S", "4c", 0.3317, 0.25, 0.5059], ["S", "4c", 0.4694, 0.25, 0.1085]], "relaxed_in": "r²SCAN", "starting_structure": "a calculated one from the Alexandria database"}, "ground_state": {"method": "r²SCAN", "program": "dft", "energy_above_hull_meV_per_atom": 104, "magnetic_order": "antiferromagnetic"}, "notes_on_the_results": {"notes": ["The plasma frequency is 3.04 eV along b, 0.47 along a and 0.23 along c, with a root mean square of 1.78. On their own k-mesh, these sums have 0.17 states per eV and atom at the Fermi level.", "The resistivity times λ is 23.1 × 10⁻¹⁶ Ω m² along b, 550 along a and 2300 along c, with a harmonic mean of 65.9. A product of over 999 isn't given as a value, since it is only rough, and the k-mesh's noise can make it far too low.", "Its free electrons move almost only along one direction. Such a metal often opens a gap by a Peierls distortion, which needs a larger cell or less symmetry than the relaxation allows."]}, "run_times": {"this_property": ["r²SCAN single point with band energies, 5 runs (20 atoms, 210 k-points, spin-polarised): from 27 s (bands at 56 k-points) to 2.2 min (bands at 360 k-points) on 16 vCPUs, summing to 6.2 min.", "BoltzTraP2, band interpolation and Boltzmann transport, 3 runs (20 atoms, 10 bands): from 3 s (56 irreducible k-points) to 4 s (360 irreducible k-points) on 4 vCPUs (AMD EPYC), summing to 10 s.", "Together these used 1.7 vCPU-hours."]}}